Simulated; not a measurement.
{"material": "amorphous SiO₂/largely crystalline HfO₂ with an oxide layer of 75% Dy and 25% Gd", "family": "dipole layers between amorphous silica and largely crystalline hafnia", "design": {"dopant": "Gd", "codopant": "Dy", "share": 75}, "added_cations_1e14_per_cm2": {"Dy": 5.44, "Gd": 1.81}, "method": "Learned potentials made this structure. NEP89 quenched the two films, and PET-MAD relaxed them, and then, with every mass set to 25 u, melted the middle of the stack at 5000 K, held it at 3200 K for 4.5 ps, cooled it to 1400 K in 9 ps and then to 100 K, and relaxed it. r²SCAN in VASP at 420 eV (PAW, Γ point, dipole correction) then relaxed it for up to 12 steps, towards 0.12 eV/Å. Atoms tagged 0 stayed where the potentials put them, and those tagged 2 moved as one body. A threshold shift is the vacuum step of a blank, which is the same stack with a layer of HfO₂, less this stack's. The learned potential is poor for open 4f shells, so it melted Y in place of Dy, and only the DFT relaxation tells the two apart. There Dy is trivalent, with its 4f electrons held in the core, so their levels are left out of the gap. The learned potential is poor for open 4f shells, so it melted Y in place of Gd, and only the DFT relaxation tells the two apart. There Gd is trivalent, with its 4f electrons held in the core, so their levels are left out of the gap. Our DFT code has no PAW file of Eu, Gd or Yb with 4f in the core, so VASP calculated these cells. The undoped ones are our DFT code's.", "check_against_measurements": "This method missed its check: for six elements, differences between mean shifts were 0.32 V off, where 0.25 was allowed and predicting no change gives 0.44. That supports a large change's direction, and not its size. The other quantities are unchecked. Measured with Dy alone, in other stacks: about −0.25 V from a 1 nm cap, of which an unknown share reached the interface (Van Elshocht et al., Journal of Vacuum Science and Technology B 27, 209, 2009). Measured with Gd alone, in other stacks: about −0.35 V from a cap of unknown dose, though +0.11 V without the gate's silicon overlayer (Caraveo-Frescas et al., Applied Physics Letters, 2012).", "limits": "There is no silicon channel, gate metal or fixed charge, and the layer was put at the interface by hand. The potentials have no explicit long-range electrostatics. PET-MAD's energies favour large dipoles more than r²SCAN's do, so it probably exaggerates differences between layers. The slab's free faces can set its gap. The melt's height is fixed by an assumed volume for each oxide, which the added thickness mostly repeats.", "note": "This is one small glass. Its step scatters from glass to glass by 0.6 to 1.2 V, depending on the layer, so only the mean of many is a prediction. A state's shares are of its weight inside VASP's PAW spheres, and another division would give other shares.", "caution": "Some of these results are doubtful; see the notes after them.", "zero_of_the_shifts": "The blank only adds HfO₂ to HfO₂, which should shift nothing, yet its vacuum step lies 0.26 ± 0.05 V from that of the stack with no layer, for an unknown cause. So the zero of these shifts is unsure by about that much, and those from the blank were mostly more negative than the measured ones.", "threshold_shift_of_all_cells_V": {"mean": -0.451, "standard_error": 0.075, "cells": 128, "mean_from_the_stack_with_no_layer": -0.186}, "r2SCAN": {"vacuum_step_hafnia_less_silica_eV": 0.736, "slab_gap_eV": 3.281, "highest_filled_state_shares": {"O": 0.95, "Si": 0.0, "Hf": 0.05, "Gd": 0.0, "Dy": 0.0}, "lowest_empty_state_shares": {"O": 0.43, "Si": 0.19, "Hf": 0.01, "Gd": 0.2, "Dy": 0.17}, "threshold_shift_V": -1.484, "largest_force_left_eV_per_angstrom": 0.619, "dopants": {"Dy": {"effective_coordination_number": 4.55, "oxygen_bond_angstrom": 2.222, "share_of_its_oxygens_on_Si": 0.36, "share_of_its_oxygens_on_Hf": 0.68}, "Gd": {"effective_coordination_number": 5.54, "oxygen_bond_angstrom": 2.338, "share_of_its_oxygens_on_Si": 0.83, "share_of_its_oxygens_on_Hf": 0.25}}, "Si_O_Si_bridges": 42, "oxygens_on_one_Si": 14, "O_O_bonds": 0}, "structure_from_the_learned_potentials": {"cell_angstrom": [10.5, 10.5, 29.0], "elements": "O Si Si O Si Si O O O O O O O O Si Si O Si O O Si O Si O O O O O O O O O Si Si Si Si O Si O O O O O O O O O Si Si Si O O Si O Si Si Si O O Si O Si O O O O O O O O Si O O O O Hf O Hf Hf O O Hf O O Hf O O O O O O O O O Hf O O O O Hf Hf O Hf Hf Hf O O Hf O Hf O O Hf Hf Hf O Hf O Hf Hf O Hf O O O O O O O O O O O O Hf O O Hf O O Hf Hf O O O O O O O Gd O Dy O O O Dy Dy Dy Dy O Dy O Gd O", "tags": "00111101010010011110101010000111100000111001111110000100010111100000100121211221211121122222111212121221122221222221121211111112212111122221121211111111111111111111", "positions_angstrom": [[3.792, 8.636, 7.558], [7.759, 6.128, 5.825], [9.454, 1.186, 9.348], [3.293, 7.97, 12.143], [0.128, 8.723, 8.866], [4.714, 9.86, 10.553], [2.529, 9.743, 5.629], [4.23, 4.967, 9.77], [0.84, 8.974, 7.432], [9.509, 7.489, 8.704], [9.82, 1.981, 7.961], [0.315, 0.647, 5.941], [4.895, 9.985, 12.131], [5.934, 2.507, 5.535], [5.158, 8.145, 8.299], [4.644, 3.426, 13.845], [2.993, 3.611, 14.012], [3.199, 1.186, 8.944], [5.622, 2.088, 13.458], [5.305, 6.587, 7.917], [0.23, 1.722, 12.098], [7.894, 6.068, 7.436], [4.33, 3.422, 10.423], [7.062, 10.428, 5.489], [7.981, 1.514, 9.948], [6.581, 5.103, 5.377], [7.075, 1.338, 7.687], [5.059, 8.904, 5.252], [7.426, 7.683, 5.416], [5.147, 8.366, 9.906], [6.052, 0.124, 9.995], [0.082, 1.447, 10.468], [8.429, 5.91, 11.281], [0.003, 4.905, 5.964], [1.467, 10.311, 6.714], [2.9, 5.617, 5.758], [6.392, 8.9, 7.557], [5.436, 4.038, 5.842], [0.432, 4.654, 14.115], [4.401, 3.788, 11.977], [9.339, 7.245, 11.388], [0.161, 3.307, 5.811], [8.515, 2.015, 5.638], [5.769, 2.746, 10.034], [9.128, 6.753, 14.271], [9.259, 1.843, 12.763], [3.069, 2.552, 9.857], [9.375, 5.159, 13.965], [6.177, 1.491, 9.03], [7.073, 1.446, 6.068], [10.377, 5.223, 7.563], [4.625, 1.343, 8.266], [3.629, 8.592, 5.922], [8.735, 5.202, 9.811], [6.535, 8.962, 5.918], [9.963, 1.967, 6.341], [4.356, 5.309, 8.182], [8.835, 4.875, 12.438], [9.2, 5.596, 5.243], [1.73, 4.218, 13.166], [3.33, 10.422, 9.99], [4.165, 8.894, 13.161], [1.068, 8.465, 10.09], [1.372, 5.433, 5.29], [4.016, 4.548, 5.171], [2.956, 5.472, 7.384], [5.168, 4.098, 7.458], [2.117, 0.875, 7.788], [5.509, 4.853, 13.945], [3.246, 7.139, 5.35], [9.157, 5.873, 8.416], [4.96, 3.121, 15.537], [4.288, 7.487, 23.829], [6.907, 6.526, 11.339], [0.79, 10.301, 23.784], [6.369, 0.228, 19.847], [2.351, 6.479, 19.255], [0.79, 3.681, 22.294], [4.29, 8.933, 22.307], [9.495, 9.978, 9.106], [6.042, 5.096, 21.812], [4.326, 9.813, 17.906], [0.675, 9.646, 19.248], [6.524, 9.778, 17.901], [4.289, 3.68, 22.296], [2.921, 1.184, 18.272], [8.152, 1.186, 19.651], [6.042, 10.346, 21.822], [0.789, 5.046, 23.769], [7.788, 10.3, 23.783], [7.792, 5.047, 23.769], [2.54, 5.095, 21.813], [8.748, 8.112, 17.216], [7.638, 9.067, 20.204], [4.245, 2.593, 17.599], [7.787, 2.243, 23.825], [4.577, 9.563, 19.838], [7.787, 7.487, 23.828], [7.844, 9.492, 11.898], [6.039, 6.342, 23.399], [10.199, 7.795, 15.814], [4.288, 2.241, 23.827], [0.79, 8.934, 22.309], [2.408, 4.631, 19.661], [6.155, 4.699, 19.653], [2.54, 2.566, 22.012], [9.54, 7.82, 22.017], [7.79, 8.934, 22.308], [9.538, 10.346, 21.827], [6.773, 7.68, 17.661], [6.039, 7.82, 22.016], [2.539, 10.347, 21.825], [9.539, 6.341, 23.399], [9.538, 1.099, 23.408], [2.539, 6.342, 23.399], [6.581, 6.506, 19.179], [9.424, 2.804, 19.387], [0.79, 2.243, 23.824], [1.307, 0.206, 17.739], [6.039, 1.095, 23.406], [0.177, 9.699, 16.151], [1.481, 10.29, 14.604], [7.5, 2.297, 16.047], [9.273, 3.837, 17.763], [0.728, 3.568, 20.101], [8.535, 4.281, 14.984], [0.664, 8.466, 13.97], [9.539, 2.568, 22.014], [4.294, 10.299, 23.781], [6.822, 6.393, 16.068], [4.291, 5.046, 23.769], [5.344, 7.831, 13.554], [2.558, 9.164, 17.153], [7.793, 3.781, 20.179], [6.133, 1.183, 15.296], [9.54, 5.095, 21.812], [6.038, 2.567, 22.013], [7.788, 3.682, 22.295], [2.54, 7.821, 22.017], [4.291, 3.997, 20.147], [6.655, 4.449, 15.873], [2.539, 1.097, 23.407], [4.809, 7.92, 17.239], [0.79, 7.487, 23.828], [5.867, 4.162, 17.701], [10.105, 1.362, 17.99], [2.976, 4.203, 17.77], [1.237, 1.422, 15.724], [5.418, 1.718, 18.903], [7.356, 1.083, 12.226], [0.982, 6.574, 16.384], [2.868, 6.834, 17.308], [7.112, 10.283, 14.281], [1.121, 3.092, 12.18], [4.638, 0.774, 16.46], [9.125, 9.81, 18.899], [1.082, 7.551, 12.068], [7.836, 8.579, 10.115], [9.759, 2.596, 16.155], [3.398, 9.682, 14.292], [7.466, 8.261, 13.646], [1.047, 0.522, 12.808], [4.642, 6.075, 12.246], [2.211, 5.578, 12.406]]}, "structure_after_r2SCAN": {"cell_angstrom": [10.5, 10.5, 29.0], "elements": "O Si Si O Si Si O O O O O O O O Si Si O Si O O Si O Si O O O O O O O O O Si Si Si Si O Si O O O O O O O O O Si Si Si O O Si O Si Si Si O O Si O Si O O O O O O O O Si O O O O Hf O Hf Hf O O Hf O O Hf O O O O O O O O O Hf O O O O Hf Hf O Hf Hf Hf O O Hf O Hf O O Hf Hf Hf O Hf O Hf Hf O Hf O O O O O O O O O O O O Hf O O Hf O O Hf Hf O O O O O O O Gd O Dy O O O Dy Dy Dy Dy O Dy O Gd O", "tags": "00111101010010011110101010000111100000111001111110000100010111100000100121211221211121122222111212121221122221222221121211111112212111122221121211111111111111111111", "positions_angstrom": [[3.792, 8.636, 7.558], [7.759, 6.128, 5.825], [9.366, 1.206, 9.35], [3.174, 8.125, 11.992], [0.052, 8.758, 8.854], [4.64, 9.843, 10.546], [2.529, 9.743, 5.629], [4.194, 4.966, 9.755], [0.84, 8.974, 7.432], [9.512, 7.487, 8.667], [9.82, 1.981, 7.961], [0.315, 0.647, 5.941], [4.853, 10.044, 12.114], [5.934, 2.507, 5.535], [5.158, 8.145, 8.299], [4.454, 3.508, 13.741], [2.798, 3.757, 13.915], [3.195, 1.195, 8.931], [5.368, 2.133, 13.506], [5.305, 6.587, 7.917], [0.064, 1.858, 12.157], [7.894, 6.068, 7.436], [4.258, 3.413, 10.407], [7.062, 10.428, 5.489], [7.861, 1.516, 9.904], [6.581, 5.103, 5.377], [7.075, 1.338, 7.687], [5.059, 8.904, 5.252], [7.426, 7.683, 5.416], [5.062, 8.342, 9.91], [6.004, 0.066, 9.983], [-0.1, 1.504, 10.541], [8.375, 5.949, 11.194], [0.003, 4.905, 5.964], [1.467, 10.311, 6.714], [2.9, 5.617, 5.758], [6.392, 8.9, 7.557], [5.436, 4.038, 5.842], [0.268, 4.872, 14.122], [4.238, 3.824, 11.94], [9.325, 7.266, 11.287], [0.161, 3.307, 5.811], [8.515, 2.015, 5.638], [5.696, 2.727, 10.07], [9.044, 7.045, 14.107], [9.112, 1.901, 12.891], [3.001, 2.565, 9.815], [9.227, 5.43, 13.902], [6.222, 1.477, 9.083], [7.073, 1.446, 6.068], [10.377, 5.223, 7.563], [4.625, 1.343, 8.266], [3.629, 8.592, 5.922], [8.768, 5.161, 9.79], [6.535, 8.962, 5.918], [9.963, 1.967, 6.341], [4.356, 5.309, 8.182], [8.708, 4.983, 12.418], [9.2, 5.596, 5.243], [1.53, 4.4, 13.113], [3.279, 10.436, 9.975], [4.016, 8.986, 13.093], [0.983, 8.598, 10.103], [1.372, 5.433, 5.29], [4.016, 4.548, 5.171], [2.956, 5.472, 7.384], [5.168, 4.098, 7.458], [2.117, 0.875, 7.788], [5.338, 4.965, 13.794], [3.246, 7.139, 5.35], [9.157, 5.873, 8.416], [4.728, 3.376, 15.441], [3.785, 7.811, 23.416], [6.862, 6.577, 11.089], [0.288, 10.625, 23.372], [5.893, 0.601, 19.446], [2.214, 6.829, 18.926], [0.287, 4.005, 21.882], [3.788, 9.257, 21.894], [9.419, 10.01, 9.1], [5.54, 5.42, 21.4], [3.829, 10.202, 17.485], [0.105, 9.922, 18.998], [5.983, 10.319, 17.202], [3.787, 4.004, 21.884], [2.49, 1.599, 18.176], [7.677, 1.499, 19.278], [5.539, 10.67, 21.41], [0.286, 5.37, 23.356], [7.285, 10.624, 23.371], [7.289, 5.371, 23.357], [2.038, 5.419, 21.401], [8.082, 8.572, 16.459], [7.041, 9.361, 19.448], [3.69, 2.973, 17.279], [7.285, 2.567, 23.412], [4.16, 9.929, 19.385], [7.285, 7.811, 23.415], [7.7, 9.429, 12.252], [5.536, 6.666, 22.986], [9.989, 8.221, 15.613], [3.785, 2.565, 23.415], [0.287, 9.258, 21.897], [1.954, 4.988, 19.323], [5.649, 5.071, 19.334], [2.038, 2.89, 21.599], [9.037, 8.144, 21.605], [7.287, 9.258, 21.895], [9.036, 10.67, 21.415], [6.278, 8.1, 17.452], [5.536, 8.143, 21.604], [2.036, 10.671, 21.412], [9.036, 6.665, 22.987], [9.035, 1.423, 22.996], [2.037, 6.666, 22.986], [6.141, 6.848, 18.877], [8.94, 3.177, 19.11], [0.287, 2.567, 23.411], [0.892, 0.625, 17.654], [5.536, 1.419, 22.993], [-0.294, 10.168, 16.031], [1.435, 10.577, 14.715], [7.23, 2.638, 15.871], [8.853, 4.202, 17.501], [0.253, 3.956, 19.728], [8.288, 4.69, 14.938], [0.652, 8.748, 14.014], [9.036, 2.892, 21.601], [3.791, 10.623, 23.368], [6.387, 6.755, 15.823], [3.788, 5.37, 23.357], [5.115, 7.851, 13.51], [2.057, 9.645, 16.726], [7.254, 4.086, 19.793], [5.82, 1.327, 15.588], [9.038, 5.419, 21.399], [5.535, 2.891, 21.6], [7.286, 4.006, 21.882], [2.038, 8.145, 21.604], [3.788, 4.23, 19.72], [6.364, 4.733, 15.733], [2.037, 1.421, 22.994], [4.376, 8.298, 16.943], [0.287, 7.811, 23.416], [5.334, 4.567, 17.434], [9.712, 1.765, 17.786], [2.464, 4.635, 17.375], [0.992, 1.771, 15.695], [5.075, 1.988, 18.264], [7.126, 1.072, 12.481], [0.52, 6.974, 16.54], [2.607, 6.914, 16.937], [6.685, 10.474, 14.439], [0.839, 3.308, 12.141], [3.859, 1.188, 16.048], [8.65, 10.232, 18.309], [0.951, 7.754, 12.09], [7.791, 8.633, 10.42], [9.462, 2.93, 15.907], [3.256, 9.758, 14.216], [7.09, 8.367, 14.281], [1.023, 0.774, 12.875], [4.543, 6.182, 12.044], [2.039, 5.756, 12.358]]}, "notes_on_the_results": {"known_limit": "Where our DFT code holds a lanthanide's 4f shell in the core, it uses pslibrary's PAW files with an added f projector. That projector was set by agreement with VASP, so a repeat in VASP isn't wholly independent. "}, "run_times": ["melt and quench of 2 cells with the learned potential PET-MAD, 64 runs (164 atoms): 3,601 to 6,739 s each on 4 vCPUs (AMD EPYC).", "r²SCAN relaxation in VASP, 128 runs (164 atoms): 1,107 to 6,938 s each on 16 vCPUs (AMD EPYC, Intel Xeon).", "HSE06 single point in VASP, 4 runs (164 atoms): 1,391 to 2,169 s each on 16 vCPUs (AMD EPYC, Intel Xeon)."]}